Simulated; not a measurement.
{"material": "amorphous Al₅₅Sc₃₅Si₁₀ oxide", "nominal_atomic_percent": {"Al": 21.57, "O": 60.78, "Sc": 13.73, "Si": 3.92}, "how_its_cells_were_made": "The learned potential PET-MAD-S 1.6 cooled 6 melts of about 102 atoms (starting temperature 3100 to 3600 K) at 68 to 80 K/ps, with its pressure corrected to DFT's, to 45% of their starting temperature, and then to 300 K in a few ps. VASP, in r²SCAN+rVV10 without spin, then relaxed each glass's atoms and volume at 0 K. Springs kept the hot anions from pairing. So fast a quench leaves more disorder than a real glass has, and the composition may really crystallise or unmix.", "cells": 6, "density": {"method": "The volume that VASP's r²SCAN+rVV10 gave after the learned potential's quench.", "known_error": "It was 4% from the measured density (root mean square) in 45 oxide glasses and dense films.", "g_per_cm3": 3.23}, "thermal_conductivity": {"method": "Calculated by the harmonic theory of Allen and Feldman, in r²SCAN+rVV10 without spin, by our plane-wave PAW DFT code. That relaxed each cell's atoms again at its volume, to 0.003 eV/Å, and found its force constants by perturbation theory, at 500 eV and Γ. They were interpolated to 4×4×4 wavevectors, with the long-ranged forces of the Born charges. A mode's diffusivity sums its couplings to the others by the heat flux, and we gave that sum's delta function a Gaussian's standard deviation of 1.3 to 1.4 meV, which is four spacings of the lower half of the modes. The modes have Bose–Einstein statistics, and the structure is frozen at every temperature. Anharmonicity, the long free paths of sound waves, any electrons' heat and a film's interfaces are left out.", "known_error": "It usually reads low, and it failed its check on films. For about 55 bulk oxide glasses at room temperature, it gave a median 0.8 of the measured value, and 0.65 to 1.1 for eight in ten. About a quarter of those were measured as diffusivities, which we multiplied by our own heat capacities. For 19 oxide and nitride films the median was 0.8 too, but that range was 0.5 to 1.6, and it predicted the changes between one laboratory's films no better than assuming none. In–Zn and In–Ga–Zn oxides read 0.45 to 0.75, and no oxide of Hf or Zr could be checked. Other temperatures are nearly unchecked, and the cold values can be much lower still, as Si₃N₄'s was at 100 K.", "numerical_tests": "In tests on three to fourteen oxide cells each, other k-points, a higher cutoff or HSE06 moved the value at 300 K by under 2%. Twice the atoms moved Al₂O₃'s by 2%, and SiO₂'s by −1 ± 8%. VASP's force constants, with our own sum, agreed within 3% in two cells.", "at_300_k_w_per_m_k": 1.25, "its_standard_error_over_the_cells": 0.02, "by_cell_at_300_k_w_per_m_k": {"1": 1.26, "2": 1.19, "3": 1.34, "4": 1.24, "5": 1.26, "6": 1.23}, "thermal_diffusivity_at_300_k_mm2_per_s": 0.527, "by_temperature_w_per_m_k": {"100 K": 0.531, "150 K": 0.805, "200 K": 1.01, "250 K": 1.15, "300 K": 1.25, "400 K": 1.38, "500 K": 1.46, "600 K": 1.5}}, "minimum_thermal_conductivity": {"method": "Cahill and Pohl's formula, for comparison, with the speeds of sound from Voigt's averages of VASP's r²SCAN+rVV10 elastic constants. For those a learned potential proposed how the ions follow a strain.", "known_error": "For about 75 oxides and nitrides, the value at 300 K was a median 1.0 times the measured one, and 0.7 to 1.6 for eight in ten. Such cells' Young's moduli average about a fifth under the measured ones, so the speeds are probably a tenth low.", "longitudinal_and_transverse_speeds_km_per_s": [7.18, 3.89], "at_300_k_w_per_m_k": 1.3, "at_high_temperature_w_per_m_k": 1.6}, "thermodynamics": {"method": "Our harmonic sums over the same r²SCAN+rVV10 modes of our DFT code, at constant volume.", "known_error": "They weren't checked against measurements. They leave out anharmonicity, expansion, the glass transition and the configurational entropy.", "heat_capacity_j_per_g_k": {"100 K": 0.234, "150 K": 0.398, "200 K": 0.538, "250 K": 0.649, "300 K": 0.736, "400 K": 0.854, "500 K": 0.925, "600 K": 0.969}, "vibrational_entropy_at_300_k_j_per_k_and_mole_of_atoms": 14.7, "zero_point_energy_mev_per_atom": 85.4}, "vibrations": {"method": "Our sums over the same harmonic r²SCAN+rVV10 modes and Allen–Feldman diffusivities of our DFT code, with the cells pooled. A participation ratio is 1 where all atoms share a mode's energy equally.", "known_error": "They weren't checked against measurements. In four cells of various glasses, VASP's wavenumbers agreed within about 5 cm⁻¹ (root mean square). So small a cell describes the lowest band poorly, and overstates a localised mode's participation ratio.", "columns": ["per cent of the modes", "their mean diffusivity in mm²/s", "per cent of the conductivity at 300 K", "their mean participation ratio at Γ", "per cent of the infrared intensity at Γ, by the Born charges of every cell"], "by_wavenumber_per_cm": {"0 to 100": [3.3, 1.132, 10.5, 0.36, 0.6], "100 to 200": [12.5, 0.718, 24.1, 0.44, 2.4], "200 to 300": [16.0, 0.598, 23.9, 0.47, 7.1], "300 to 400": [15.1, 0.502, 17.0, 0.49, 12.3], "400 to 500": [13.5, 0.433, 11.4, 0.46, 17.9], "500 to 600": [11.4, 0.329, 6.2, 0.4, 14.8], "600 to 700": [8.8, 0.281, 3.3, 0.32, 13.2], "700 to 800": [7.8, 0.244, 2.0, 0.24, 13.0], "800 to 900": [6.1, 0.215, 1.1, 0.15, 9.5], "900 to 1000": [3.7, 0.143, 0.3, 0.08, 5.1], "1000 to 1100": [1.5, 0.1, 0.1, 0.05, 3.2], "1100 to 1200": [0.3, 0.055, 0.0, 0.03, 0.7], "1200 to 1300": [0.1, 0.018, 0.0, 0.02, 0.2]}}, "dielectric_response": {"method": "Perturbation theory in r²SCAN+rVV10 by our DFT code, on a shifted 2×2×2 mesh, with the ions' part from the harmonic modes at Γ. One soft mode can dominate that part in a cell, so these are medians over every cell.", "known_error": "These weren't themselves checked against measurements. In 356 oxide cells both constants were a median 2% above those of a method in VASP, whose static constant erred by about 25% against measured oxides. That one was 1.6 to 1.8 times too high for five of nine films with much La or Zr, and only 0.4 to 0.6 of the four highest measured constants, those of Nb₂O₅, SrTa₂O₆, LaLuO₃ and a bismuth borate.", "electronic_dielectric_constant": 3.19, "static_dielectric_constant": 11.0, "mean_born_charges_e": {"Al": 2.78, "O": -2.0, "Sc": 3.53, "Si": 3.28}}, "run_times": ["r²SCAN+rVV10 relaxation, perturbation theory with a field and Allen–Feldman sums in our DFT code, 6 runs (102 atoms): 389 to 500 s each on 16 vCPUs (AMD EPYC)."]}